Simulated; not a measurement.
{"formula": "Ti2InC", "space_group": "P6_3/mmc", "property": "relaxed structure and ground state", "method": {"name": "rev-vdW-DF2", "program": "VASP 6.6.1", "in_general": "The crystal is relaxed with density functional theory in VASP, a plane-wave PAW code, using rev-vdW-DF2, a nonlocal van der Waals functional, with spin. DFT starts from a learned potential's guess (PET-MAD or PET-OMat) where that lies near the starting structure, and from the starting structure too where the guess goes far. A few collinear magnetic orders are tried wherever a moment survives, and the relaxation keeps the starting symmetry unless such an order lowers it. All this is at 0 K, for perfectly ordered crystals, without zero-point energy, spin–orbit coupling or a Hubbard U. VASP gives the energies, forces and stresses, and our own optimiser moves the atoms and the cell, with the stress corrected for the finite cutoff."}, "values": {"volume_Å3_per_atom": 14.92, "density_g_per_cm3": 6.19, "formation_energy_eV_per_atom": -0.733, "band_gap_eV": 0.0, "magnetic_order": "none"}, "structure": {"cell": {"a": 3.128, "c": 14.082}, "sites": [["Ti", "4f", "1/3", "2/3", 0.5787], ["In", "2c", "1/3", "2/3", 0.25], ["C", "2a", 0, 0, 0]], "relaxed_in": "rev-vdW-DF2", "starting_structure": "a calculated one from the Materials Project", "before_relaxation": {"space_group": "P6_3/mmc", "cell": {"a": 3.136, "c": 14.131}, "sites": [["Ti", "4f", "1/3", "2/3", 0.5788], ["In", "2c", "1/3", "2/3", 0.25], ["C", "2a", 0, 0, 0]]}}, "notes_on_the_results": {"notes": ["Relaxed Ti₂InC: space group P6_3/mmc, 8 atoms in the primitive cell, 14.92 Å³ per atom, 6.19 g/cm³", "Neighbours: Ti has 3 C at 2.12 Å, 9 Ti (3 at 2.86 and 6 at 3.13 Å) and 3 In at 3.01 Å. In has 6 Ti at 3.01 Å and 6 In at 3.13 Å [anticuboctahedron]. C has 6 Ti at 2.12 Å [CTi₆ octahedron, angles 85 to 95°].", "Formation energy: −0.733 eV per atom, from ω-Ti (space group P6/mmm; rev-vdW-DF2 puts this form 11 meV per atom lower than hcp Ti), tetragonal In (space group I4/mmm) and graphite (space group P6_3/mmc).", "Magnetism: no moments. No lower state came from starting with parallel spins.", "Band gap (rev-vdW-DF2): none, so it is a metal. Its electrons could fill whole bands, but these overlap the next by at least 1.65 eV. The density of states at the Fermi level, averaged over about 0.1 eV, is 0.30 per eV per atom."]}, "run_times": {"this_calculation": ["VASP, rev-vdW-DF2 single point, 4 runs (8 atoms): from 60 s (72 k-points, spin-polarised, light settings) to 1.7 min (507 k-points) on 16 vCPUs, summing to 5.1 min.", "The learned potential PET-OMat, finite-difference Hessian to precondition DFT's relaxation (8 atoms): 9 s on 4 vCPUs (AMD EPYC).", "VASP, rev-vdW-DF2 relaxation (8 atoms, 300 k-points, 3 steps): 2.9 min on 16 vCPUs (AMD EPYC).", "VASP, rev-vdW-DF2 single point with band energies (8 atoms, 507 k-points, bands at 114 k-points): 4.5 min on 16 vCPUs (AMD EPYC).", "Together these used 3.4 vCPU-hours."]}}